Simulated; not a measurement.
{"formula": "MgAg2Ga8", "space_group": "C2/m", "property": "electric field gradients and quadrupole couplings", "method": {"name": "r²SCAN", "program": "dft", "known_error": "In our tests on 74 crystals, 83 quadrupole couplings of various elements lay typically 10% from the measured ones, and within 25% four times in five, though small ones can be far off."}, "notes": ["The gradients are for atoms at rest. Vzz is the tensor's principal value of largest size. A coupling is the size of eQVzz/h, for the isotope's tabulated quadrupole moment Q (Stone, IAEA, INDC(NDS)-0833, 2021). A site's number counts its element's sites in the structure's order."], "caution": "Some of these results are doubtful; see the notes after them.", "structure": {"cell": {"a": 11.251, "b": 8.346, "c": 4.66, "beta": 100.79}, "sites": [["Mg", "2a", 0, 0, 0], ["Ag", "4i", 0.1327, 0, 0.5711], ["Ga", "4i", 0.2536, 0, 0.1288], ["Ga", "4i", 0.3748, 0, 0.6832], ["Ga", "8j", 0.065, 0.2952, 0.7771]], "relaxed_in": "r²SCAN", "starting_structure": "a calculated one from the Alexandria database"}, "values": {"sites": {"Mg": {"Vzz_1e21_V_per_m2": -0.86, "asymmetry": 0.65, "isotope": "25Mg", "quadrupole_coupling_size_MHz": 4.16, "highest_NQR_line_MHz": 1.16}, "Ag": {"Vzz_1e21_V_per_m2": 4.46, "asymmetry": 0.88}, "Ga1": {"Vzz_1e21_V_per_m2": 6.47, "asymmetry": 0.67, "Vzz_axis": "along b", "isotope": "69Ga", "quadrupole_coupling_size_MHz": 26.8, "highest_NQR_line_MHz": 14.3}, "Ga2": {"Vzz_1e21_V_per_m2": -5.1, "asymmetry": 0.32, "Vzz_axis": "towards a neighbouring Ag", "isotope": "69Ga", "quadrupole_coupling_size_MHz": 21.1, "highest_NQR_line_MHz": 10.7}, "Ga3": {"Vzz_1e21_V_per_m2": -2.8, "asymmetry": 0.36, "Vzz_axis": "at 28° to its shortest bond (to Ga)", "isotope": "69Ga", "quadrupole_coupling_size_MHz": 11.6, "highest_NQR_line_MHz": 5.91}}}, "ground_state": {"method": "r²SCAN", "program": "dft", "energy_above_hull_meV_per_atom": 122, "magnetic_order": "none"}, "notes_on_the_results": {"notes": ["By Löwdin's projections, Ga1's p orbital along the axis of Vzz holds 0.61 electrons, and the two across it 0.84 each on average; Ga2's p orbital along the axis of Vzz holds 0.71 electrons, and the two across it 0.56 each on average; Ga3's p orbital along the axis of Vzz holds 0.73 electrons, and the two across it 0.68 each on average. These counts move charge from anions to cations, so they compare only between sites with like neighbours, and to about 0.03 electron. In our tests such counts followed large changes of a gradient, but not always those of about 10%.", "At Mg and Ag, a coarser mesh of k-points may change the gradient by up to a quarter, or by 0.04 × 10²¹ V/m² where it is small.", "Where the asymmetry is near 1, Vzz's sign and axis say little."]}, "run_times": {"this_property": ["r²SCAN single point with electric field gradients, 2 runs (11 atoms): 17 s (432 k-points) and 24 s (1,000 k-points) on 16 vCPUs (Intel Xeon).", "r²SCAN single point (11 atoms, 432 k-points): 25 s on 16 vCPUs (Intel Xeon).", "Together these used 18 vCPU-minutes."]}}